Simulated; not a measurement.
{"step": "I2* → 2 I*", "face": "Al₃Ti(110)", "about": "Part of a network of reactions for the thermal atomic layer deposition of Al3Ti on itself. The slab was cut from the crystal at rev-vdW-DF2's lattice (a = 3.833, c = 8.610 Å), and is 8.1 Å thick, with its lowest 57% of atoms held and Al outermost. In rev-vdW-DF2 it had the lowest surface energy of 23 endings of 9 low-index faces that aren't polar, each in its smallest cell, at chemical potentials midway between those of the film's equilibria with its two neighbouring solids. In rev-vdW-DF2's tests of this slab with Cl, CO and an adatom, a finer k-mesh than the energies' moved an energy of adsorption by up to 0.03 eV (1.9%), a wider cell (where the site was the same) by 0.007 eV (0.5%), and more held layers by 0.07 eV (4.5%), where the percentages are of those energies' mean size.", "method": "Plane-wave PAW DFT in our DFT code. rev-vdW-DF2 made the structures and vibrations, from starts that learned potentials proposed, and r²SCAN+rVV10, optB88-vdW and RPBE are single points on those structures. optB88-vdW is close kin to rev-vdW-DF2, so their agreement shows little, and RPBE has no dispersion, so it binds large fragments too weakly. A star marks what is adsorbed. Each fragment is alone in its cell on a clean face, where a film that grows is crowded and rough. Energies are electronic, with no zero-point energy unless they say so. The slab is Al66Ti18, with its lowest 48 atoms held, in a cell of 1.40 nm² by 27.5 Å, with a dipole correction. Its k-mesh is 2×2 shifted for structures and 3×3 shifted for energies, which are extrapolated from a Gaussian smearing of 0.2 eV. Each energy had a search for lower electronic states. rev-vdW-DF2's also tested for a magnet, and the other methods have spin only where it found one. Wavenumbers are with the slab held still, so by the reduced mass the stretch of a bond to one of its atoms is too low, by up to about half where that atom is much the lighter. Reactants and products are each at their lowest found, and apart, from runs that aren't among those timed here. Free molecules and solids were relaxed in rev-vdW-DF2 too, in cells and meshes of their own, and each method has one cutoff for them and the slab. Atoms count as bonded within 1.22 times the sum of their covalent radii plus 0.1 Å, and hollows of different stacking aren't told apart.", "search": "The learned potential PET-MAD began 18 scans and 40 guesses with the bonds half made, and refined the lowest, which it also tried at 24 other places. Another learned potential climbed from 32 copies of the lowest tops. DFT tried 2 of the lowest paths, and a lower one may exist. Moves between sites and conformers are taken to be faster than the step. One calculator jumped between all these structures, which is the likely cause of any warning on its trajectory's energy.", "known_errors": ["Against 15 barriers of small molecules on Ru, Rh, Ir and NiAl, derived from measurements (three are those of functionals that match molecular beams, one of them RPBE), the mean absolute error was 0.41 eV (46% of the mean size) in rev-vdW-DF2, 0.50 (55%) in r²SCAN+rVV10, 0.35 (39%) in optB88-vdW and 0.16 (18%) in RPBE. On average rev-vdW-DF2 put the 7 from the gas 0.56 eV (77%) too low, the 5 splittings on the surface 0.29 eV (31%) too low and the 3 recombinations 0.28 eV (22%) too high. In rev-vdW-DF2, 29 differences between them of over 0.2 eV (0.87 on average) were 58% off, and 86% had the right sign. So rev-vdW-DF2 missed our pass mark (0.2 eV and 25%, with differences under 50% off and 85% right in sign). RPBE met it. Trends between faces are barely tested. No measured case had a halogen, a precursor or a large ligand, or was on Mo or a silicide.", "A random 162 steps were searched again on PET-MAD alone, about three times as hard and from another seed. In rev-vdW-DF2 its top was over 0.1 eV lower (about 14% of a typical barrier) in 24, and that much higher in 11. Only 10 of the lower ones were converged saddles that lead to the products, and those were at most 0.5 eV lower.", "As a test of the program alone, VASP made r²SCAN+rVV10 single points on the same structures for 1099 steps of smaller fragments without spin. Its barriers differed from our DFT code's by a mean 0.004 eV (0.6% of their mean size), and by at most 0.03."], "outcome": "On the lowest proposed path DFT found no saddle, and its start relaxed straight to the products. The top is no stationary point: DFT relaxed it with its reacting coordinates held where PET-MAD's path was highest, and with springs on any other bond within the adsorbate that was about to part.", "in_rev-vdW-DF2": {"apart": {"I*": "I to 2 Al"}, "along_the_path": {"top": {"eV_against_the_top_on_the_structures_mesh": 0.0, "parting_I1–I2_Å": 3.2, "bonded": "I to 2 Al and 1 Ti; I to 1 Al"}, "after": {"eV_against_the_top_on_the_structures_mesh": -0.53, "parting_I1–I2_Å": 4.82, "bonded": "I to 2 Al (×2)"}}, "at_the_top": {"bonds_to_the_slab_Å": {"I1–Al(s)": [2.74, 2.77], "I1–Ti(s)": [3.17], "I2–Al(s)": [2.65]}, "own_bonds_Å": {"I1–I2": 3.2}, "bader_charge_e": -1.33, "bader_charges_e": {"I1": -0.67, "I2": -0.65}, "work_function_eV": {"clean": 4.3, "with_it": 4.59}, "d_band_centre_of_the_bonded_atoms_when_clean_eV": 1.23, "largest_move_of_a_slab_atom_Å": 0.15, "wavenumbers_cm-1": "31i 47 54 71 106 143", "structure_Å": "I1 0.00 0.00 1.84; I2 1.20 2.82 2.77; Ti(s) 0.01 0.81 -1.23; Al(s) -1.43 -1.45 0.01; Al(s) 1.47 -1.42 -0.03; Al(s) 1.40 3.00 0.14"}}, "notes": ["I2* has no energy, as it relaxed to 2 I*.", "No barrier was sought between the gas and its adsorbed state."], "run_times": ["a search for a fragment's poses with the learned potential PET-MAD (86 atoms): 350 s on 16 vCPUs (Intel Xeon).", "a search for a step's saddles with the learned potential PET-MAD (86 atoms): 837 s on 16 vCPUs (AMD EPYC).", "rev-vdW-DF2 search for a saddle and its ends in our DFT code, with the learned potential PET-MAD choosing the steps, 3 runs (86 atoms): 113 to 515 s each on 16 vCPUs (AMD EPYC).", "rev-vdW-DF2 relaxation of a slab in our DFT code (84 atoms): 22 s on 16 vCPUs (AMD EPYC).", "rev-vdW-DF2 single point on a slab in our DFT code, with a search for lower electronic states, 3 runs (84 to 86 atoms): 15 to 220 s each on 16 vCPUs (AMD EPYC).", "r²SCAN+rVV10 single point on a slab in our DFT code, with a search for lower electronic states, 2 runs (84 to 86 atoms): 85 to 635 s each on 16 vCPUs (AMD EPYC, Intel Xeon).", "optB88-vdW single point on a slab in our DFT code, with a search for lower electronic states, 2 runs (84 to 86 atoms): 29 to 46 s each on 16 vCPUs (AMD EPYC).", "RPBE single point on a slab in our DFT code, with a search for lower electronic states, 2 runs (84 to 86 atoms): 21 to 46 s each on 16 vCPUs (AMD EPYC).", "searches for saddles and their ends with a learned potential, and not DFT (86 atoms): 21 s on one shared H100.", "rev-vdW-DF2 relaxation of a held top in our DFT code, with the learned potential PET-MAD choosing the steps (86 atoms): 137 s on 16 vCPUs (AMD EPYC).", "rev-vdW-DF2 force constants of an adsorbate by finite differences in our DFT code (86 atoms): 127 s on 16 vCPUs (AMD EPYC)."]}